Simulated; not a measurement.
{"material": "amorphous SiO₂/largely crystalline HfO₂ with an oxide layer of 50% Mo and 50% Y", "family": "dipole layers between amorphous silica and largely crystalline hafnia", "design": {"dopant": "Y", "codopant": "Mo", "share": 50}, "added_cations_1e14_per_cm2": {"Mo": 3.63, "Y": 3.63}, "method": "Learned potentials made this structure. NEP89 quenched the two films, and PET-MAD relaxed them, and then, with every mass set to 25 u, melted the middle of the stack at 5000 K, held it at 3200 K for 4.5 ps, cooled it to 1400 K in 9 ps and then to 100 K, and relaxed it. r²SCAN at 500 eV (PAW, Γ point, dipole correction) then relaxed it for up to 12 steps, towards 0.12 eV/Å. Atoms tagged 0 stayed where the potentials put them, and those tagged 2 moved as one body. The undoped stacks' and crystalline oxides' values were calculated beforehand in the DFT code, with the same PAW files. A threshold shift is the vacuum step of a blank, which is the same stack with a layer of HfO₂, less this stack's.", "check_against_measurements": "This method missed its check: for six elements, differences between mean shifts were 0.32 V off, where 0.25 was allowed and predicting no change gives 0.44. That supports a large change's direction, and not its size. The other quantities are unchecked. No measured shift was compared for Mo. Measured with Y alone, in other stacks: −0.14 V for 0.1 nm of its oxide, and −0.22 V for 0.7 nm (Zheng et al., IEEE Transactions on Electron Devices, 2022).", "limits": "There is no silicon channel, gate metal or fixed charge, and the layer was put at the interface by hand. The potentials have no explicit long-range electrostatics. PET-MAD's energies favour large dipoles more than r²SCAN's do, so it probably exaggerates differences between layers. The slab's free faces can set its gap. The melt's height is fixed by an assumed volume for each oxide, which the added thickness mostly repeats.", "note": "This is one small glass. Its step scatters from glass to glass by 0.6 to 1.2 V, depending on the layer, so only the mean of many is a prediction. A state's shares are as the DFT code divides it among the atoms, and another division would give other shares.", "zero_of_the_shifts": "The blank only adds HfO₂ to HfO₂, which should shift nothing, yet its vacuum step lies 0.26 ± 0.05 V from that of the stack with no layer, for an unknown cause. So the zero of these shifts is unsure by about that much, and those from the blank were mostly more negative than the measured ones. This layer's mean shift is negative from the blank and positive from the stack with no layer, so the calculation doesn't show which way it moves a threshold.", "threshold_shift_of_all_cells_V": {"mean": -0.226, "standard_error": 0.074, "cells": 128, "mean_from_the_stack_with_no_layer": 0.039}, "r2SCAN": {"vacuum_step_hafnia_less_silica_eV": -0.194, "slab_gap_eV": 1.971, "highest_filled_state_shares": {"O": 0.96, "Si": 0.0, "Hf": 0.04, "Mo": 0.0, "Y": 0.0}, "lowest_empty_state_shares": {"O": 0.4, "Si": 0.0, "Hf": 0.02, "Mo": 0.57, "Y": 0.01}, "threshold_shift_V": -1.036, "largest_force_left_eV_per_angstrom": 0.379, "dopants": {"Mo": {"effective_coordination_number": 4.36, "oxygen_bond_angstrom": 1.809, "share_of_its_oxygens_on_Si": 0.06, "share_of_its_oxygens_on_Hf": 0.35}, "Y": {"effective_coordination_number": 5.7, "oxygen_bond_angstrom": 2.284, "share_of_its_oxygens_on_Si": 0.09, "share_of_its_oxygens_on_Hf": 0.52}}, "Si_O_Si_bridges": 47, "oxygens_on_one_Si": 2, "O_O_bonds": 0}, "structure_from_the_learned_potentials": {"cell_angstrom": [10.5, 10.5, 30.0], "elements": "O Si O O Si Si O O O O O Si O Si O Si O O Si O O O O Si Si O Si O Si O Si O O O Si Si O O Si O O O Si O Si O Si Si Si O O O Si Si O O O Si O O O O O O O Si O O O O O O O O O Hf Hf O O O O O O O O Hf O O O O O O O Hf O O O O O O Hf Hf O O O O Hf O Hf Hf O O O Hf Hf O O O O Hf O O O Hf O Hf O O O Hf Hf Hf O Hf O Hf O Hf Hf Hf Hf O O Hf Mo O Mo O Mo O O O O O O O O O Mo O O O Y O Y O Y O Y O", "tags": "10000011001001100010110110111100101010111001000100110000111000100000101021221112222212211222121221111221111112211112122111212222222222111122111111111111111111111111111111", "positions_angstrom": [[8.386, 9.481, 9.636], [5.124, 1.172, 6.233], [5.323, 3.706, 8.571], [8.865, 1.651, 5.936], [7.66, 2.62, 6.455], [10.136, 1.412, 6.906], [7.546, 1.694, 12.419], [3.61, 0.566, 10.388], [8.237, 4.099, 6.202], [4.528, 6.225, 8.577], [10.408, 8.882, 12.119], [8.641, 9.618, 8.063], [7.549, 8.554, 5.211], [3.408, 1.069, 11.928], [2.99, 2.628, 11.965], [0.167, 6.698, 8.597], [8.772, 8.165, 7.361], [3.753, 8.69, 9.038], [2.861, 9.96, 9.459], [9.89, 0.076, 7.784], [9.507, 1.842, 10.58], [4.91, 1.076, 12.573], [0.75, 8.021, 7.801], [9.653, 7.602, 11.494], [1.55, 9.207, 12.163], [2.434, 0.303, 8.097], [7.231, 8.808, 10.569], [8.064, 7.844, 11.557], [2.307, 3.606, 10.897], [3.34, 4.414, 9.993], [5.025, 7.752, 8.622], [9.002, 6.321, 5.393], [6.136, 1.851, 10.299], [10.246, 2.674, 7.935], [9.095, 2.064, 12.146], [6.013, 2.256, 8.768], [2.273, 0.129, 12.63], [3.163, 4.462, 7.174], [10.321, 2.849, 9.551], [6.842, 6.575, 15.126], [6.51, 9.965, 11.392], [3.552, 1.296, 5.853], [1.809, 5.321, 6.872], [1.953, 8.143, 13.314], [9.44, 5.14, 6.421], [1.423, 5.681, 8.424], [2.34, 0.419, 6.487], [10.252, 4.743, 11.611], [8.935, 7.883, 5.752], [7.305, 10.165, 7.338], [1.828, 9.245, 10.528], [9.443, 3.648, 12.528], [4.047, 4.688, 8.566], [1.264, 8.144, 6.252], [5.156, 1.198, 7.871], [0.493, 4.634, 6.151], [6.208, 7.938, 9.698], [6.263, 1.023, 11.682], [1.383, 2.686, 9.926], [9.471, 5.82, 7.898], [0.996, 1.225, 6.081], [10.416, 8.448, 5.348], [9.766, 6.144, 12.274], [2.024, 6.709, 6.005], [6.22, 2.295, 5.743], [6.49, 9.203, 6.29], [7.465, 2.416, 8.059], [5.609, 8.139, 7.146], [10.255, 7.189, 10.053], [2.268, 9.375, 5.964], [9.856, 4.336, 10.081], [5.518, 10.246, 5.556], [4.407, 5.037, 24.739], [5.348, 0.578, 15.795], [6.892, 10.286, 22.971], [8.367, 3.286, 24.358], [7.224, 10.458, 20.548], [6.001, 0.244, 18.978], [4.87, 5.686, 17.602], [1.642, 3.283, 22.972], [4.409, 8.535, 24.735], [6.889, 3.287, 22.975], [9.614, 3.295, 22.771], [4.41, 1.536, 24.736], [7.727, 1.711, 16.942], [5.777, 5.037, 23.266], [4.367, 10.288, 22.778], [5.514, 8.349, 17.18], [1.0, 5.048, 21.073], [1.642, 6.783, 22.974], [1.967, 1.531, 24.786], [9.662, 1.538, 24.724], [8.464, 4.94, 21.048], [0.528, 5.034, 23.257], [6.937, 5.09, 12.912], [7.221, 8.538, 24.786], [1.966, 5.031, 24.787], [8.449, 1.551, 20.905], [6.926, 8.565, 21.114], [0.764, 2.907, 18.986], [9.846, 1.55, 19.396], [0.531, 8.532, 23.255], [4.363, 6.788, 22.78], [9.667, 7.402, 19.832], [3.493, 3.803, 19.641], [6.006, 3.314, 19.03], [6.722, 6.78, 17.288], [3.452, 10.081, 19.382], [1.23, 7.446, 15.11], [0.532, 1.532, 23.254], [7.222, 1.535, 24.785], [2.693, 6.656, 16.179], [8.604, 2.968, 14.948], [4.492, 1.499, 19.592], [1.804, 3.248, 20.58], [1.967, 8.534, 24.786], [5.257, 7.407, 12.708], [6.891, 6.786, 22.976], [1.644, 10.284, 22.969], [1.348, 6.877, 20.306], [1.298, 7.674, 18.498], [5.922, 1.573, 21.125], [9.66, 5.039, 24.731], [7.392, 3.362, 20.739], [9.662, 8.535, 24.726], [8.368, 6.784, 24.359], [4.362, 3.292, 22.78], [9.614, 6.787, 22.77], [7.22, 5.036, 24.789], [3.112, 3.282, 24.364], [8.368, 10.285, 24.356], [5.779, 1.536, 23.264], [9.618, 10.287, 22.77], [3.114, 10.282, 24.362], [10.452, 1.215, 16.247], [8.041, 6.821, 20.822], [9.939, 1.219, 13.272], [4.771, 5.347, 19.62], [3.114, 6.782, 24.364], [5.78, 8.537, 23.264], [1.908, 10.381, 20.587], [5.856, 4.817, 21.192], [3.033, 1.578, 20.941], [10.055, 8.728, 18.169], [9.248, 1.297, 15.044], [0.024, 5.957, 14.928], [7.111, 3.284, 17.444], [8.589, 10.274, 18.922], [3.702, 1.025, 16.165], [3.706, 1.889, 17.746], [2.849, 9.975, 16.335], [0.23, 8.64, 16.294], [5.635, 3.38, 16.454], [1.214, 8.598, 21.22], [3.064, 2.352, 15.179], [0.576, 1.506, 21.098], [6.742, 6.401, 19.28], [8.461, 3.097, 18.936], [5.744, 6.117, 13.694], [1.354, 4.634, 11.733], [7.835, 4.86, 16.858], [8.19, 10.403, 15.182], [3.631, 4.531, 16.181], [8.217, 8.098, 17.394], [8.67, 5.099, 14.52], [4.342, 5.163, 14.272], [3.395, 8.178, 17.814], [3.352, 6.764, 19.812], [6.974, 10.019, 17.104], [0.596, 10.373, 19.039]]}, "structure_after_r2SCAN": {"cell_angstrom": [10.5, 10.5, 30.0], "elements": "O Si O O Si Si O O O O O Si O Si O Si O O Si O O O O Si Si O Si O Si O Si O O O Si Si O O Si O O O Si O Si O Si Si Si O O O Si Si O O O Si O O O O O O O Si O O O O O O O O O Hf Hf O O O O O O O O Hf O O O O O O O Hf O O O O O O Hf Hf O O O O Hf O Hf Hf O O O Hf Hf O O O O Hf O O O Hf O Hf O O O Hf Hf Hf O Hf O Hf O Hf Hf Hf Hf O O Hf Mo O Mo O Mo O O O O O O O O O Mo O O O Y O Y O Y O Y O", "tags": "10000011001001100010110110111100101010111001000100110000111000100000101021221112222212211222121221111221111112211112122111212222222222111122111111111111111111111111111111", "positions_angstrom": [[8.393, 9.486, 9.635], [5.124, 1.172, 6.233], [5.323, 3.706, 8.571], [8.865, 1.651, 5.936], [7.66, 2.62, 6.455], [10.136, 1.412, 6.906], [7.586, 1.662, 12.418], [3.629, 0.543, 10.378], [8.237, 4.099, 6.202], [4.528, 6.225, 8.577], [10.45, 8.834, 12.134], [8.641, 9.618, 8.063], [7.549, 8.554, 5.211], [3.425, 1.021, 11.926], [2.962, 2.567, 11.947], [0.167, 6.698, 8.597], [8.772, 8.165, 7.361], [3.753, 8.69, 9.038], [2.863, 9.965, 9.439], [9.89, 0.076, 7.784], [9.54, 1.795, 10.582], [4.93, 1.063, 12.55], [0.75, 8.021, 7.801], [9.667, 7.579, 11.494], [1.597, 9.124, 12.061], [2.434, 0.303, 8.097], [7.242, 8.798, 10.566], [8.086, 7.839, 11.546], [2.32, 3.57, 10.882], [3.352, 4.388, 9.988], [5.025, 7.752, 8.622], [9.002, 6.321, 5.393], [6.154, 1.842, 10.293], [10.246, 2.674, 7.935], [9.149, 1.999, 12.161], [6.013, 2.256, 8.768], [2.331, 0.015, 12.606], [3.163, 4.462, 7.174], [10.33, 2.817, 9.553], [6.915, 6.253, 14.776], [6.526, 9.954, 11.392], [3.552, 1.296, 5.853], [1.809, 5.321, 6.872], [2.108, 7.916, 12.98], [9.44, 5.14, 6.421], [1.423, 5.681, 8.424], [2.34, 0.419, 6.487], [10.284, 4.71, 11.589], [8.935, 7.883, 5.752], [7.305, 10.165, 7.338], [1.761, 9.284, 10.432], [9.55, 3.573, 12.519], [4.047, 4.688, 8.566], [1.264, 8.144, 6.252], [5.156, 1.198, 7.871], [0.493, 4.634, 6.151], [6.228, 7.95, 9.668], [6.29, 1.015, 11.676], [1.398, 2.668, 9.897], [9.471, 5.82, 7.898], [0.996, 1.225, 6.081], [10.416, 8.448, 5.348], [9.77, 6.106, 12.231], [2.024, 6.709, 6.005], [6.22, 2.295, 5.743], [6.49, 9.203, 6.29], [7.465, 2.416, 8.059], [5.609, 8.139, 7.146], [10.256, 7.19, 10.043], [2.268, 9.375, 5.964], [9.86, 4.303, 10.071], [5.518, 10.246, 5.556], [4.701, 4.53, 24.268], [5.528, 0.028, 15.258], [7.185, 9.778, 22.501], [8.66, 2.779, 23.888], [7.555, 9.978, 20.085], [6.27, -0.277, 18.574], [5.006, 5.237, 17.202], [1.936, 2.776, 22.502], [4.703, 8.028, 24.265], [7.182, 2.78, 22.505], [9.908, 2.787, 22.3], [4.704, 1.028, 24.265], [7.76, 1.134, 16.37], [6.07, 4.53, 22.795], [4.661, 9.781, 22.308], [5.645, 7.932, 16.814], [1.268, 4.502, 20.621], [1.936, 6.275, 22.504], [2.261, 1.024, 24.315], [9.955, 1.031, 24.254], [8.795, 4.421, 20.423], [0.822, 4.526, 22.787], [7.176, 4.824, 12.526], [7.515, 8.03, 24.316], [2.26, 4.523, 24.317], [8.782, 1.094, 20.324], [7.232, 8.092, 20.664], [1.123, 2.413, 18.521], [10.203, 1.04, 18.808], [0.825, 8.025, 22.785], [4.657, 6.281, 22.31], [9.856, 6.924, 19.408], [3.846, 3.189, 19.26], [6.384, 2.968, 18.496], [6.827, 6.356, 16.96], [3.703, 9.556, 18.961], [1.466, 7.051, 14.739], [0.826, 1.025, 22.784], [7.516, 1.028, 24.315], [2.964, 6.249, 15.721], [8.717, 2.79, 15.058], [4.76, 0.968, 19.203], [2.105, 2.715, 20.164], [2.261, 8.027, 24.316], [5.399, 7.061, 12.297], [7.184, 6.278, 22.506], [1.938, 9.776, 22.499], [1.512, 6.34, 19.85], [1.467, 7.094, 18.027], [6.246, 1.104, 20.651], [9.954, 4.531, 24.261], [7.702, 2.866, 20.204], [9.956, 8.027, 24.256], [8.661, 6.277, 23.889], [4.656, 2.784, 22.31], [9.908, 6.28, 22.3], [7.514, 4.528, 24.318], [3.406, 2.775, 23.894], [8.662, 9.777, 23.886], [6.073, 1.028, 22.794], [9.911, 9.779, 22.3], [3.408, 9.775, 23.891], [10.436, 0.842, 16.347], [8.262, 6.301, 20.412], [9.979, 1.174, 13.287], [5.006, 4.818, 19.208], [3.408, 6.275, 23.894], [6.074, 8.029, 22.793], [2.161, 9.858, 20.166], [6.184, 4.322, 20.736], [3.314, 1.029, 20.542], [10.239, 8.22, 17.746], [9.283, 0.966, 15.071], [0.307, 5.516, 14.627], [7.454, 2.915, 16.872], [8.846, 9.765, 18.43], [3.929, 0.53, 15.74], [4.099, 1.346, 17.318], [3.032, 9.516, 15.941], [0.424, 8.221, 15.874], [5.94, 3.079, 15.961], [1.453, 8.07, 20.75], [3.264, 1.921, 14.837], [0.865, 0.996, 20.611], [6.864, 5.996, 18.922], [8.778, 2.543, 18.255], [5.925, 5.782, 13.282], [1.383, 4.62, 11.701], [8.068, 4.644, 16.591], [8.561, 9.885, 14.847], [3.852, 4.122, 15.679], [8.382, 7.612, 16.958], [8.834, 4.89, 14.423], [4.546, 4.737, 13.755], [3.574, 7.675, 17.464], [3.513, 6.192, 19.387], [7.144, 9.509, 16.677], [0.87, 9.816, 18.601]]}, "run_times": ["melt and quench of 2 cells with the learned potential PET-MAD, 64 runs (170 atoms): 2,051 to 5,493 s each on 4 vCPUs (AMD EPYC, Intel Xeon).", "r²SCAN relaxation, 128 runs (170 atoms): 131 to 1,350 s each on 16 vCPUs (AMD EPYC, Intel Xeon).", "HSE06 single point, 4 runs (170 atoms): 487 to 845 s each on 16 vCPUs (AMD EPYC, Intel Xeon)."]}